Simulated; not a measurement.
{"formula": "AgO", "space_group": "P4_2/mmc", "property": "optical response and colour of a metal", "method": {"name": "r²SCAN", "program": "dft", "known_error": "In our tests on 21 metals, its reflectance near 633 nm missed the measured one by 4 percentage points in the median, but by 19 to 28 in copper, TiN and AuAl₂, and in an earlier test by 38 in VN."}, "notes": ["The spectrum is that of independent particles, without local fields or spin–orbit coupling. The free electrons' damping isn't calculated, but taken as 0.1 eV. The transitions between bands are smeared by 0.1 eV, and their lifetimes, which would smooth peaks and dips, are left out.", "A reflectance is a flat surface's at normal incidence, and the colour is that of its mirror reflection in daylight. They and ε are means over polarisations. The film is free-standing and has that mean ε, and the sunlight is AM1.5G. The sphere is far smaller than the wavelength, and a value for a range is a mean over photon energy. The dip is the lowest clear local minimum from 390 to 750 nm, and its place is only rough.", "r²SCAN puts the filled d bands of Ag too high, so any transitions from them begin too low, in a true metal by some tenths of an eV.", "The lowest plasmon is taken as the first energy at which ε₁ rises through zero with an ε₂ under 2, or under 5 if that zero is sharp. The strongest peak of energy loss can lie far higher."], "caution": "The crystal's structure or ground state is in some doubt; see the notes after the results.", "structure": {"cell": {"a": 3.237, "c": 5.543}, "sites": [["Ag", "2c", 0, 0.5, 0], ["O", "2e", 0, 0, 0.25]], "relaxed_in": "r²SCAN", "starting_structure": "a calculated one from the Materials Project"}, "values": {"unscreened_plasma_energy_of_free_electrons_eV": 3.34, "least_unscreened_plasma_energy_over_polarisations_eV": 2.92, "polarisation_of_plasmon_and_onset": "along c", "lowest_plasmon_eV": 1.63, "interband_onset_eV": null, "width_of_clear_window_above_plasmon_eV": 0.38, "reflectance_percent": {"450 nm": 32, "550 nm": 21, "633 nm": 10, "650 nm": 7}, "permittivity_at_633_nm": {"ε1": 3.7, "ε2": 0.46}, "dip_in_reflectance": {"wavelength_nm": 680, "reflectance_percent": 4}, "interband_ε2": {"0.5 eV": 16, "0.75 eV": 36, "1 eV": 10, "1.25 eV": 2.3, "1.5 eV": 0.74, "2 eV": 0.47, "3 eV": 10, "5 eV": 4.5}, "colour_CIELAB": {"L*": 53, "a*": -9, "b*": -19, "C*": 21}, "sunlight_absorbed_by_an_opaque_piece_percent": 53, "daylight_through_a_10_nm_film_percent": 69, "width_of_hyperbolic_range_eV": 0.01, "absorption_of_a_small_sphere_in_water_um2_per_um3": {"400 to 700 nm": 9.9, "700 to 1350 nm": 27}, "mean_interband_ε2_from_800_to_2500_nm": 14}, "ground_state": {"method": "r²SCAN", "program": "dft", "energy_above_hull_meV_per_atom": 0, "magnetic_order": "none"}, "notes_on_the_results": {"notes": ["The free electrons' plasma energy is 3.34 eV (2.9 across c and 4.1 along c). The plasmon is given for light polarised along c, where the crystal conducts best. With the transitions between bands, the lowest plasmon lies at 1.63 eV, where that polarisation's ε₁ rises through zero and ε₂, with the free electrons' part, is 0.58. By axis, the lowest plasmons are: 1.74 eV (a zero at 0.52 eV is too damped) across c and 1.63 eV along c.", "Up to 8 eV, the mean ε₂ of the transitions between bands has local peaks of 36 at 0.7 eV, 10 at 3.0 eV, 5.1 at 4.8 eV and 4.3 at 6.5 eV. For light polarised along c, the ε₂ of the transitions between bands is already over 1 at 0.3 eV, the lowest energy that is looked at, so no onset is given. But it falls under 1 higher up. Counting only energies below 5 eV, it stays there longest from 1.35 eV, and that stretch ends at 2.01 eV. It stays under 1 from the plasmon up to 2.01 eV, which is a clear window of 0.38 eV.", "At 633 nm, by axis, ε is 2.3 + 0.40i across c and 6.6 + 0.59i along c. Depending on the polarisation, it reflects 5% across c and 19% along c, a contrast of 15 points by the unrounded values.", "Between 0.5 and 5 eV, a small sphere of it in water absorbs with its most prominent peak at 1.48 eV, where its cross-section for each volume is 133 μm² per μm³ and ε is −3.2 + 0.95i for the polarisation that absorbs most. The sphere's plasmon needs ε₁ near −3.5 and a small ε₂.", "From 6.63 eV to 7.05 eV, ε₁ is negative for one polarisation and positive for another, and that is the widest of several such stretches. But to count as hyperbolic it has to be larger in size than ε₂ in both, and no such range is 0.05 eV wide. Within that stretch it comes nearest at 6.91 eV, where ε is −1.3 + 3.2i across c and 1.6 + 3.6i along c.", "The remaining notes are on the crystal's structure and ground state.", "The crystal's relaxation began in space group C2/c with 4 atoms in the primitive cell, and ended within 0.03 Å of the higher symmetry of space group P4_2/mmc.", "By the formula's charges, there are holes on its Ag or its anions, which r²SCAN may spread too far. So the real crystal may have moments or a gap, as most other salts with such holes do in our calculations."]}, "run_times": {"this_property": ["r²SCAN single point with independent-particle optics (4 atoms, 980 k-points, 19 empty bands): 5.0 min on 4 vCPUs (AMD EPYC)."]}}